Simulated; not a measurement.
{"series": "the step X–F + H₂O → X–OH + HF (X is the site's own atom), at the dangling bonds in a stack of SiO₂ on strained Si₀.₇₅Ge₀.₂₅(110)", "what_changes": "the site", "about": "These values are gathered from the members' own records, and the series may have further members that aren't given here. A pair of members is compared in the methods that have both. The methods disagree on it if two put it in opposite orders, each by more than any stated margin, and it's otherwise too close to tell if one is within that margin. Signs are counted likewise. A percentage is null where the mean size is within the margin. Agreement between methods doesn't show that they're right.", "quantities": [{"quantity": "the barrier from the start, in eV", "methods_and_checks": ["Plane-wave PAW DFT, with waves that fade out about a cutoff of 510 eV and end at 561, the one k-point (¼, ¼, ¼) and 0.01 eV of Gaussian smearing. A learned potential proposed each route, and r²SCAN and HSE06 each relaxed its ends and its elastic band, unless a member's note says otherwise. The other hybrids are single points on HSE06's path, and the other functionals on r²SCAN's. Each member has its own lowest route, so the partner atoms can differ, as well as what the series changes. A route has a start and an end. Each is this route's own local minimum, with the reactants or the products side by side, and their lowest form can lie well under it. A site alone was relaxed once from the clean stack's structure, with no search for lower forms. Against 10 measured activation energies of H₂'s reaction with dangling bonds and of the H's loss, with zero-point terms, HSE06 was 0.35 eV off on average (16% of their size). That missed our marks, but beat predicting no change between like cases. The others' mean misses were: HISS 0.36 eV (17%), r²SCAN 0.39 eV (18%). At the Si and Ge of a channel, its barriers counted from H₂ in the gas were on average 0.33 eV too low (21%), and its energies to free an H atom 0.48 eV too high (18%). Some of the measured barriers count from H₂ dissolved in the oxide, which could move that first error by 0.1 eV (6%) either way. Those are all in Si, SiGe, SiC or SiO₂, and no other material's, passivant's or step's energy was checked."], "members": [{"member": "a dangling bond on Si, backed by three O, at H127, 4.3 Å into the amorphous SiO₂ from interface 2, strained Si₀.₇₅Ge₀.₂₅(110) under SiO₂", "HSE06": 1.26, "HISS": 1.39, "r²SCAN": 1.29, "r²SCAN+rVV10": 1.29, "RPBE": 1.22}, {"member": "a dangling bond on Si, backed by two O and one Si, at H123, 1.4 Å into the amorphous SiO₂ from interface 1, strained Si₀.₇₅Ge₀.₂₅(110) under SiO₂", "note": "In HSE06 and r²SCAN the program warned that an end may lie above its minimum, which would make the barrier from it too low. In HSE06 the path dips at least 0.05 eV under its start on that side of the top, so the barrier from that dip is higher. In r²SCAN the path passes a well of at least 0.28 eV, so it is more than one step, and only one of its tops was climbed. In r²SCAN another route's start, with the reactants placed otherwise, lies 0.97 eV under this one's, so the barrier from there is that much higher.", "HSE06": 0.49, "HISS": 0.53, "r²SCAN": 0.54, "r²SCAN+rVV10": 0.55, "RPBE": 0.48}], "agreement": {"margin": 0.05, "all methods": {"on_each_member's_sign": {"agree": 2, "disagree": 0}, "on_each_pair's_order": {"agree": 1, "disagree": 0}}, "HISS against HSE06": {"on_each_member's_sign": {"agree": 2, "disagree": 0}, "on_each_pair's_order": {"agree": 1, "disagree": 0}, "mean_difference": 0.085, "mean_absolute_difference_as_percent_of_the_mean_size": 9.7, "mean_absolute_difference_in_changes_between_members_as_percent_of_their_mean_size": 11.7}, "r²SCAN against HSE06": {"on_each_member's_sign": {"agree": 2, "disagree": 0}, "on_each_pair's_order": {"agree": 1, "disagree": 0}, "mean_difference": 0.04, "mean_absolute_difference_as_percent_of_the_mean_size": 4.6, "mean_absolute_difference_in_changes_between_members_as_percent_of_their_mean_size": 2.6}, "r²SCAN+rVV10 against HSE06": {"on_each_member's_sign": {"agree": 2, "disagree": 0}, "on_each_pair's_order": {"agree": 1, "disagree": 0}, "mean_difference": 0.045, "mean_absolute_difference_as_percent_of_the_mean_size": 5.1, "mean_absolute_difference_in_changes_between_members_as_percent_of_their_mean_size": 3.9}, "RPBE against HSE06": {"on_each_member's_sign": {"agree": 2, "disagree": 0}, "on_each_pair's_order": {"agree": 1, "disagree": 0}, "mean_difference": -0.025, "mean_absolute_difference_as_percent_of_the_mean_size": 2.9, "mean_absolute_difference_in_changes_between_members_as_percent_of_their_mean_size": 3.9}}}, {"quantity": "the reverse barrier, in eV", "methods_and_checks": ["Plane-wave PAW DFT, with waves that fade out about a cutoff of 510 eV and end at 561, the one k-point (¼, ¼, ¼) and 0.01 eV of Gaussian smearing. A learned potential proposed each route, and r²SCAN and HSE06 each relaxed its ends and its elastic band, unless a member's note says otherwise. The other hybrids are single points on HSE06's path, and the other functionals on r²SCAN's. Each member has its own lowest route, so the partner atoms can differ, as well as what the series changes. A route has a start and an end. Each is this route's own local minimum, with the reactants or the products side by side, and their lowest form can lie well under it. A site alone was relaxed once from the clean stack's structure, with no search for lower forms. Against 10 measured activation energies of H₂'s reaction with dangling bonds and of the H's loss, with zero-point terms, HSE06 was 0.35 eV off on average (16% of their size). That missed our marks, but beat predicting no change between like cases. The others' mean misses were: HISS 0.36 eV (17%), r²SCAN 0.39 eV (18%). At the Si and Ge of a channel, its barriers counted from H₂ in the gas were on average 0.33 eV too low (21%), and its energies to free an H atom 0.48 eV too high (18%). Some of the measured barriers count from H₂ dissolved in the oxide, which could move that first error by 0.1 eV (6%) either way. Those are all in Si, SiGe, SiC or SiO₂, and no other material's, passivant's or step's energy was checked."], "members": [{"member": "a dangling bond on Si, backed by three O, at H127, 4.3 Å into the amorphous SiO₂ from interface 2, strained Si₀.₇₅Ge₀.₂₅(110) under SiO₂", "HSE06": 0.76, "HISS": 0.84, "r²SCAN": 0.74, "r²SCAN+rVV10": 0.75, "RPBE": 0.71}, {"member": "a dangling bond on Si, backed by two O and one Si, at H123, 1.4 Å into the amorphous SiO₂ from interface 1, strained Si₀.₇₅Ge₀.₂₅(110) under SiO₂", "note": "In HSE06 and r²SCAN the program warned that an end may lie above its minimum, which would make the barrier from it too low. In HSE06 the path dips at least 0.05 eV under its start on that side of the top, so the barrier from that dip is higher. In r²SCAN the path passes a well of at least 0.28 eV, so it is more than one step, and only one of its tops was climbed. In r²SCAN another route's start, with the reactants placed otherwise, lies 0.97 eV under this one's, so the barrier from there is that much higher.", "HSE06": 0.98, "HISS": 1.05, "r²SCAN": 0.95, "r²SCAN+rVV10": 0.93, "RPBE": 0.93}], "agreement": {"margin": 0.05, "all methods": {"on_each_member's_sign": {"agree": 2, "disagree": 0}, "on_each_pair's_order": {"agree": 1, "disagree": 0}}, "HISS against HSE06": {"on_each_member's_sign": {"agree": 2, "disagree": 0}, "on_each_pair's_order": {"agree": 1, "disagree": 0}, "mean_difference": 0.075, "mean_absolute_difference_as_percent_of_the_mean_size": 8.6, "mean_absolute_difference_in_changes_between_members_as_percent_of_their_mean_size": 4.5}, "r²SCAN against HSE06": {"on_each_member's_sign": {"agree": 2, "disagree": 0}, "on_each_pair's_order": {"agree": 1, "disagree": 0}, "mean_difference": -0.025, "mean_absolute_difference_as_percent_of_the_mean_size": 2.9, "mean_absolute_difference_in_changes_between_members_as_percent_of_their_mean_size": 4.5}, "r²SCAN+rVV10 against HSE06": {"on_each_member's_sign": {"agree": 2, "disagree": 0}, "on_each_pair's_order": {"agree": 1, "disagree": 0}, "mean_difference": -0.03, "mean_absolute_difference_as_percent_of_the_mean_size": 3.4, "mean_absolute_difference_in_changes_between_members_as_percent_of_their_mean_size": 18.2}, "RPBE against HSE06": {"on_each_member's_sign": {"agree": 2, "disagree": 0}, "on_each_pair's_order": {"agree": 1, "disagree": 0}, "mean_difference": -0.05, "mean_absolute_difference_as_percent_of_the_mean_size": 5.7, "mean_absolute_difference_in_changes_between_members_as_percent_of_their_mean_size": 0.0}}}, {"quantity": "the reaction energy, in eV", "methods_and_checks": ["Plane-wave PAW DFT, with waves that fade out about a cutoff of 510 eV and end at 561, the one k-point (¼, ¼, ¼) and 0.01 eV of Gaussian smearing. A learned potential proposed each route, and r²SCAN and HSE06 each relaxed its ends and its elastic band, unless a member's note says otherwise. The other hybrids are single points on HSE06's path, and the other functionals on r²SCAN's. Each member has its own lowest route, so the partner atoms can differ, as well as what the series changes. A route has a start and an end. Each is this route's own local minimum, with the reactants or the products side by side, and their lowest form can lie well under it. A site alone was relaxed once from the clean stack's structure, with no search for lower forms. Against 10 measured activation energies of H₂'s reaction with dangling bonds and of the H's loss, with zero-point terms, HSE06 was 0.35 eV off on average (16% of their size). That missed our marks, but beat predicting no change between like cases. The others' mean misses were: HISS 0.36 eV (17%), r²SCAN 0.39 eV (18%). At the Si and Ge of a channel, its barriers counted from H₂ in the gas were on average 0.33 eV too low (21%), and its energies to free an H atom 0.48 eV too high (18%). Some of the measured barriers count from H₂ dissolved in the oxide, which could move that first error by 0.1 eV (6%) either way. Those are all in Si, SiGe, SiC or SiO₂, and no other material's, passivant's or step's energy was checked."], "members": [{"member": "a dangling bond on Si, backed by three O, at H127, 4.3 Å into the amorphous SiO₂ from interface 2, strained Si₀.₇₅Ge₀.₂₅(110) under SiO₂", "HSE06": 0.5, "HISS": 0.55, "r²SCAN": 0.55, "r²SCAN+rVV10": 0.54, "RPBE": 0.51}, {"member": "a dangling bond on Si, backed by two O and one Si, at H123, 1.4 Å into the amorphous SiO₂ from interface 1, strained Si₀.₇₅Ge₀.₂₅(110) under SiO₂", "note": "In HSE06 and r²SCAN the program warned that an end may lie above its minimum, which would make the barrier from it too low. In HSE06 the path dips at least 0.05 eV under its start on that side of the top, so the barrier from that dip is higher. In r²SCAN the path passes a well of at least 0.28 eV, so it is more than one step, and only one of its tops was climbed. In r²SCAN another route's start, with the reactants placed otherwise, lies 0.97 eV under this one's, so the barrier from there is that much higher.", "HSE06": -0.48, "HISS": -0.51, "r²SCAN": -0.41, "r²SCAN+rVV10": -0.38, "RPBE": -0.44}], "agreement": {"margin": 0.05, "all methods": {"on_each_member's_sign": {"agree": 2, "disagree": 0}, "on_each_pair's_order": {"agree": 1, "disagree": 0}}, "HISS against HSE06": {"on_each_member's_sign": {"agree": 2, "disagree": 0}, "on_each_pair's_order": {"agree": 1, "disagree": 0}, "mean_difference": 0.01, "mean_absolute_difference_as_percent_of_the_mean_size": 8.2, "mean_absolute_difference_in_changes_between_members_as_percent_of_their_mean_size": 8.2}, "r²SCAN against HSE06": {"on_each_member's_sign": {"agree": 2, "disagree": 0}, "on_each_pair's_order": {"agree": 1, "disagree": 0}, "mean_difference": 0.06, "mean_absolute_difference_as_percent_of_the_mean_size": 12.2, "mean_absolute_difference_in_changes_between_members_as_percent_of_their_mean_size": 2.0}, "r²SCAN+rVV10 against HSE06": {"on_each_member's_sign": {"agree": 2, "disagree": 0}, "on_each_pair's_order": {"agree": 1, "disagree": 0}, "mean_difference": 0.07, "mean_absolute_difference_as_percent_of_the_mean_size": 14.3, "mean_absolute_difference_in_changes_between_members_as_percent_of_their_mean_size": 6.1}, "RPBE against HSE06": {"on_each_member's_sign": {"agree": 2, "disagree": 0}, "on_each_pair's_order": {"agree": 1, "disagree": 0}, "mean_difference": 0.025, "mean_absolute_difference_as_percent_of_the_mean_size": 5.1, "mean_absolute_difference_in_changes_between_members_as_percent_of_their_mean_size": 3.1}}}, {"quantity": "the top's height over the separated reactants, with the site neutral, any molecule in the gas and any carrier at the band edge of Si₀.₇₅Ge₀.₂₅, in eV", "methods_and_checks": ["Plane-wave PAW DFT, with waves that fade out about a cutoff of 510 eV and end at 561, the one k-point (¼, ¼, ¼) and 0.01 eV of Gaussian smearing. A learned potential proposed each route, and r²SCAN and HSE06 each relaxed its ends and its elastic band, unless a member's note says otherwise. The other hybrids are single points on HSE06's path, and the other functionals on r²SCAN's. Each member has its own lowest route, so the partner atoms can differ, as well as what the series changes. A route has a start and an end. Each is this route's own local minimum, with the reactants or the products side by side, and their lowest form can lie well under it. A site alone was relaxed once from the clean stack's structure, with no search for lower forms. Against 10 measured activation energies of H₂'s reaction with dangling bonds and of the H's loss, with zero-point terms, HSE06 was 0.35 eV off on average (16% of their size). That missed our marks, but beat predicting no change between like cases. The others' mean misses were: HISS 0.36 eV (17%), r²SCAN 0.39 eV (18%). At the Si and Ge of a channel, its barriers counted from H₂ in the gas were on average 0.33 eV too low (21%), and its energies to free an H atom 0.48 eV too high (18%). Some of the measured barriers count from H₂ dissolved in the oxide, which could move that first error by 0.1 eV (6%) either way. Those are all in Si, SiGe, SiC or SiO₂, and no other material's, passivant's or step's energy was checked."], "members": [{"member": "a dangling bond on Si, backed by three O, at H127, 4.3 Å into the amorphous SiO₂ from interface 2, strained Si₀.₇₅Ge₀.₂₅(110) under SiO₂", "HSE06": 1.68, "HISS": 1.71, "r²SCAN": 1.44, "r²SCAN+rVV10": 1.22, "RPBE": 2.18}, {"member": "a dangling bond on Si, backed by two O and one Si, at H123, 1.4 Å into the amorphous SiO₂ from interface 1, strained Si₀.₇₅Ge₀.₂₅(110) under SiO₂", "note": "In HSE06 and r²SCAN the program warned that an end may lie above its minimum, which would make the barrier from it too low. In HSE06 the path dips at least 0.05 eV under its start on that side of the top, so the barrier from that dip is higher. In r²SCAN the path passes a well of at least 0.28 eV, so it is more than one step, and only one of its tops was climbed. In r²SCAN another route's start, with the reactants placed otherwise, lies 0.97 eV under this one's, so the barrier from there is that much higher.", "HSE06": 1.28, "HISS": 1.31, "r²SCAN": 1.09, "r²SCAN+rVV10": 0.88, "RPBE": 1.72}], "agreement": {"margin": 0.05, "all methods": {"on_each_member's_sign": {"agree": 2, "disagree": 0}, "on_each_pair's_order": {"agree": 1, "disagree": 0}}, "HISS against HSE06": {"on_each_member's_sign": {"agree": 2, "disagree": 0}, "on_each_pair's_order": {"agree": 1, "disagree": 0}, "mean_difference": 0.03, "mean_absolute_difference_as_percent_of_the_mean_size": 2.0, "mean_absolute_difference_in_changes_between_members_as_percent_of_their_mean_size": 0.0}, "r²SCAN against HSE06": {"on_each_member's_sign": {"agree": 2, "disagree": 0}, "on_each_pair's_order": {"agree": 1, "disagree": 0}, "mean_difference": -0.215, "mean_absolute_difference_as_percent_of_the_mean_size": 14.5, "mean_absolute_difference_in_changes_between_members_as_percent_of_their_mean_size": 12.5}, "r²SCAN+rVV10 against HSE06": {"on_each_member's_sign": {"agree": 2, "disagree": 0}, "on_each_pair's_order": {"agree": 1, "disagree": 0}, "mean_difference": -0.43, "mean_absolute_difference_as_percent_of_the_mean_size": 29.1, "mean_absolute_difference_in_changes_between_members_as_percent_of_their_mean_size": 15.0}, "RPBE against HSE06": {"on_each_member's_sign": {"agree": 2, "disagree": 0}, "on_each_pair's_order": {"agree": 1, "disagree": 0}, "mean_difference": 0.47, "mean_absolute_difference_as_percent_of_the_mean_size": 31.8, "mean_absolute_difference_in_changes_between_members_as_percent_of_their_mean_size": 15.0}}}]}